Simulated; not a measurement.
{"formula": "PrGa2", "space_group": "P6/mmm", "property": "Bader charges", "method": {"name": "r²SCAN, with Bader's analysis of the density", "program": "our DFT code", "known_error": "In our tests on ten compounds of lanthanides with 4f in the core, our DFT code's charge on the lanthanide was 0.03 to 0.08 e higher than VASP's, and no other element's differed by more."}, "notes": ["A Bader charge is not an oxidation state: in a salt it's usually smaller, and in an alloy it also counts how the atoms share the space.", "Our own script averages the atoms' charges, and gives any maximum of the density on a bond between two like atoms of a non-metal or metalloid to those atoms.", "Electrons between the atoms, as in an electride, count as an atom's unless the density has a maximum there.", "The remaining notes are on the crystal's structure and ground state.", "Pr is calculated as trivalent, with its 4f electrons held in the core, so their moment and levels are left out. Its PAW file is pslibrary's, regenerated with an added f projector that was set by agreement with VASP."], "values": {"mean_charges_e": {"Pr": 1.47, "Ga": -0.73}, "mean_basin_volumes_Å3": {"Pr": 22.6, "Ga": 23.1}}, "structure": {"cell": {"a": 4.26, "c": 4.376}, "sites": [["Pr", "1a", 0, 0, 0], ["Ga", "2d", "1/3", "2/3", 0.5]], "relaxed_in": "r²SCAN", "starting_structure": "a measured one from the Crystallography Open Database"}, "ground_state": {"method": "r²SCAN", "program": "our DFT code", "energy_above_hull_meV_per_atom": 0, "magnetic_order_without_4f_moments": "none"}, "run_times": {"this_property": ["Our DFT code, r²SCAN single point with Bader charges (3 atoms, 3,840 k-points): 11 s on 4 vCPUs (AMD EPYC)."]}}